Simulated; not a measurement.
{"formula": "CaCu9In2", "space_group": "R-3m", "property": "optical response and colour of a metal", "method": {"name": "r²SCAN", "program": "dft", "known_error": "In our tests on 21 metals, its reflectance near 633 nm missed the measured one by 4 percentage points in the median, but by 19 to 28 in copper, TiN and AuAl₂, and in an earlier test by 38 in VN."}, "notes": ["The spectrum is that of independent particles, without local fields or spin–orbit coupling. The free electrons' damping isn't calculated, but taken as 0.1 eV. The transitions between bands are smeared by 0.1 eV, and their lifetimes, which would smooth peaks and dips, are left out.", "A reflectance is a flat surface's at normal incidence, and the colour is that of its mirror reflection in daylight. They and ε are means over polarisations. The film is free-standing and has that mean ε, and the sunlight is AM1.5G. The sphere is far smaller than the wavelength, and a value for a range is a mean over photon energy.", "r²SCAN puts the filled d bands of Cu too high, so any transitions from them begin too low, in a true metal by some tenths of an eV.", "The lowest plasmon is taken as the first energy at which ε₁ rises through zero with an ε₂ under 2, or under 5 if that zero is sharp. The strongest peak of energy loss can lie far higher. Over 8 eV ε₁ often grazes zero, so the plasmon can be many eV wide, and another zero could have counted. Its energy hasn't been tested against measurement."], "values": {"unscreened_plasma_energy_of_free_electrons_eV": 4.97, "least_unscreened_plasma_energy_over_polarisations_eV": 4.57, "polarisation_of_plasmon_and_onset": "along c", "lowest_plasmon_eV": 11.15, "interband_onset_eV": null, "reflectance_percent": {"450 nm": 61, "550 nm": 67, "633 nm": 71, "650 nm": 72}, "permittivity_at_633_nm": {"ε1": -14, "ε2": 15}, "interband_ε2": {"0.5 eV": 150, "0.75 eV": 90, "1 eV": 55, "1.25 eV": 30, "1.5 eV": 20, "2 eV": 14, "3 eV": 9.3, "5 eV": 5.2}, "plasmonic_quality_−ε1/ε2_at_633_nm": 0.96, "colour_CIELAB": {"L*": 86, "a*": 1, "b*": 5, "C*": 5}, "sunlight_absorbed_by_an_opaque_piece_percent": 25, "daylight_through_a_10_nm_film_percent": 28, "width_of_hyperbolic_range_eV": 0.0, "absorption_of_a_small_sphere_in_water_um2_per_um3": {"400 to 700 nm": 19, "700 to 1350 nm": 2.8}, "mean_interband_ε2_from_800_to_2500_nm": 62}, "structure": {"cell": {"a": 5.029, "c": 23.969}, "sites": [["Ca", "3a", 0, 0, 0], ["Cu", "3b", 0, 0, 0.5], ["Cu", "6c", 0, 0, 0.3337], ["Cu", "18h", 0.1649, 0.8351, 0.249], ["In", "6c", 0, 0, 0.1406]], "relaxed_in": "r²SCAN", "starting_structure": "a calculated one from the Alexandria database"}, "ground_state": {"method": "r²SCAN", "program": "dft", "energy_above_hull_meV_per_atom": 51, "magnetic_order": "none"}, "notes_on_the_results": {"notes": ["The free electrons' plasma energy is 4.97 eV (4.6 across c and 5.7 along c). The plasmon is given for light polarised along c, where the crystal conducts best. With the transitions between bands, the lowest plasmon lies at 11.15 eV, where that polarisation's ε₁ rises through zero and ε₂, with the free electrons' part, is 1.4.", "For light polarised along c, the ε₂ of the transitions between bands is already over 1 at 0.3 eV, the lowest energy that is looked at, so no onset is given. A clear window, in which it stays under 1 just above the plasmon, is looked for only where the plasmon lies under 5 eV.", "At 633 nm, depending on the polarisation, it reflects 73% across c and 69% along c, a contrast of 4 points.", "The absorption of a small sphere of it in water has no strong, clear peak between 0.5 and 5 eV, but rises to 100 μm² per μm³ by 5 eV. The sphere's plasmon needs ε₁ near −3.5 and a small ε₂.", "The remaining notes are on the crystal's structure and ground state.", "Another structure of this formula, one from Alexandria in space group P4/mbm, lies 17 meV per atom below the crystal."]}, "run_times": {"this_property": ["r²SCAN single point with independent-particle optics (12 atoms, 392 k-points, 164 bands, k·p interpolation between the k-points): 2.2 min on 4 vCPUs (AMD EPYC)."]}}